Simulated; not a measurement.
{"formula": "MgSiO3", "space_group": "Cmcm", "property": "orbital make-up of the electronic states", "method": {"name": "r²SCAN, with Löwdin's projections of the states", "program": "our DFT code", "known_error": "In our tests on 61 crystals, our DFT code and VASP agreed within 0.05 eV on a centre and 1 point on a share nine times in ten, but another choice of orbitals often changes a share by 10 to 60% of itself, and typically moves a centre by 0.1 eV, or by 0.3 for an early metal's d and 0.7 for a metal's p."}, "notes": ["Our DFT code projects the states on free atoms' orbitals, made orthogonal by Löwdin's method, and our own script averages over energy, so counts and shares are approximate.", "A shell's centre is the mean energy of the middle 80% of its filled states, over all its element's atoms, and its marks are the means around their 10% and 90% points. Its count includes its share of the bonds, so a formally empty shell has one too.", "What a shell has below the lowest energy that is counted, as in the 2s bands of N, O and F, is left out, so its count can be short.", "Energies are from the valence-band top, and states are counted down to −12 eV. A shell may have gaps between its marks, so its centre is a mean and needn't be a level. Weight in a distant band can pull a mark far out, and the centre too.", "The shares of the highest filled and the lowest empty state are means over any states that are degenerate with them. Those within 0.3 eV can differ, since a flatter band nearby can outweigh that state.", "The remaining notes are on the crystal's structure and ground state.", "The gap in r²SCAN is typically 20 to 30% too narrow, by our tests."], "caution": "Some of these results are doubtful; see the notes after them.", "values": {"filled_shells": {"Si 3p": {"electrons_per_atom": 0.9, "centre_eV": -5.32, "lower_mark_eV": -7.1, "upper_mark_eV": -3.0}, "O 2p": {"electrons_per_atom": 5.2, "centre_eV": -3.12, "lower_mark_eV": -6.7, "upper_mark_eV": -0.6}}, "shares_within_0.3_eV_of_the_valence_band_top_percent": {"O 2p": 98, "the rest": 1}, "shares_within_0.3_eV_of_the_conduction_band_bottom_percent": {"O 2p": 3, "the rest": 96}, "shares_of_the_highest_filled_state_percent": {"O 2p": 98, "the rest": 1}, "shares_of_the_lowest_empty_state_percent": {"O 2p": 1, "the rest": 99}}, "structure": {"cell": {"a": 2.685, "b": 9.093, "c": 6.656}, "sites": [["Mg", "4c", 0, 0.2601, 0.25], ["Si", "4a", 0, 0, 0], ["O", "4c", 0, 0.9272, 0.25], ["O", "8f", 0, 0.3739, 0.5557]], "relaxed_in": "r²SCAN", "starting_structure": "a calculated one from the Materials Project"}, "ground_state": {"method": "r²SCAN", "program": "our DFT code", "energy_above_hull_meV_per_atom": 246, "magnetic_order": "none"}, "notes_on_the_results": {"notes": ["The rest of the states lies in shells that aren't named, such as most elements' outer s, or in no orbital, as between the atoms. At the conduction-band bottom it is so large that the named shells are a poor description. Most metals' empty p shells aren't projected on, so their neighbours' counts and shares take in part of that weight.", "The remaining notes are on the crystal's structure and ground state.", "The crystal lies 246 meV per atom above another structure of this formula, a measured one (COD 1548551) in space group P2_1/c."]}, "run_times": {"this_property": ["Our DFT code, r²SCAN single point with density of states (10 atoms, 400 k-points, 3,969-point k-mesh for the density of states): 9 s on 16 vCPUs (AMD EPYC)."]}}